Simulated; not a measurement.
{"series": "Loss of Cl from MCl2(Me-amd) as a radical, in the gas", "what_changes": "the central atom, M", "about": "These values are gathered from the members' own records, and the series may have further members that aren't given here. A pair of members is compared in the methods that have both. The methods disagree on it if two put it in opposite orders, each by more than any stated margin, and it's otherwise too close to tell if one is within that margin. Signs are counted likewise. A percentage is null where the mean size is within the margin. Agreement between methods doesn't show that they're right.", "quantities": [{"quantity": "the reaction's enthalpy at 298 K, in kJ/mol", "methods_and_checks": ["Single points, in Gaussian bases, on PBE0-D3(BJ) structures, with shared vibrational and spin–orbit terms. CCSD(T) is in a triple-zeta basis, with MP2's correction to quadruple zeta. A member may never have been made. The check that follows covers only the members that are marked as within it. On 36 measured main-group bond enthalpies (nearly all to H, halogens or alkyls, and none of them to Ga or In), ωB97M-V is off by a mean of 10 kJ/mol (3.1%), and passes the marks that were set beforehand."], "members": [{"member": "BCl2(Me-amd)", "ωB97M-V": 437.1, "PBE0-D3(BJ)": 425.6, "r²SCAN-D4": 422.1, "ωB97M(2)": 437.2, "CCSD(T)": 429.6}, {"member": "AlCl2(Me-amd)", "note": "In PBE0-D3(BJ), AlCl(Me-amd) keeps 1 stray imaginary mode, of up to 47i cm⁻¹, which pushing the atoms that way didn't remove.", "ωB97M-V": 531.3, "PBE0-D3(BJ)": 507.5, "r²SCAN-D4": 509.9, "ωB97M(2)": 519.4, "CCSD(T)": 515.2}, {"member": "GaCl2(Me-amd)", "ωB97M-V": 439.4, "PBE0-D3(BJ)": 433.8, "r²SCAN-D4": 432.1, "ωB97M(2)": 440.6, "CCSD(T)": 439.7}, {"member": "InCl2(Me-amd)", "ωB97M-V": 397.9, "PBE0-D3(BJ)": 389.3, "r²SCAN-D4": 387.2, "ωB97M(2)": 395.6, "CCSD(T)": 390.1}], "agreement": {"margin": 4.0, "all methods": {"on_each_member's_sign": {"agree": 4, "disagree": 0}, "on_each_pair's_order": {"agree": 5, "disagree": 0, "too_close_to_tell": 1}}, "PBE0-D3(BJ) against ωB97M-V": {"on_each_member's_sign": {"agree": 4, "disagree": 0}, "on_each_pair's_order": {"agree": 5, "disagree": 0, "too_close_to_tell": 1}, "mean_difference": -12.4, "mean_absolute_difference_as_percent_of_the_mean_size": 2.7, "mean_absolute_difference_in_changes_between_members_as_percent_of_their_mean_size": 14.3}, "r²SCAN-D4 against ωB97M-V": {"on_each_member's_sign": {"agree": 4, "disagree": 0}, "on_each_pair's_order": {"agree": 5, "disagree": 0, "too_close_to_tell": 1}, "mean_difference": -13.6, "mean_absolute_difference_as_percent_of_the_mean_size": 3.0, "mean_absolute_difference_in_changes_between_members_as_percent_of_their_mean_size": 11.6}, "ωB97M(2) against ωB97M-V": {"on_each_member's_sign": {"agree": 4, "disagree": 0}, "on_each_pair's_order": {"agree": 5, "disagree": 0, "too_close_to_tell": 1}, "mean_difference": -3.22, "mean_absolute_difference_as_percent_of_the_mean_size": 0.9, "mean_absolute_difference_in_changes_between_members_as_percent_of_their_mean_size": 10.4}, "CCSD(T) against ωB97M-V": {"on_each_member's_sign": {"agree": 4, "disagree": 0}, "on_each_pair's_order": {"agree": 5, "disagree": 0, "too_close_to_tell": 1}, "mean_difference": -7.77, "mean_absolute_difference_as_percent_of_the_mean_size": 1.8, "mean_absolute_difference_in_changes_between_members_as_percent_of_their_mean_size": 12.3}}}, {"quantity": "the length of the bond that breaks, in Å", "methods_and_checks": ["Relaxed in PBE0-D3(BJ), in the DFT code. On 33 measured gas-phase bond lengths, PBE0-D3(BJ) is off by a mean of 0.009 Å (0.5%), and passes the marks that were set beforehand."], "members": [{"member": "BCl2(Me-amd)", "PBE0-D3(BJ)": 1.819}, {"member": "AlCl2(Me-amd)", "PBE0-D3(BJ)": 2.108}, {"member": "GaCl2(Me-amd)", "PBE0-D3(BJ)": 2.142}, {"member": "InCl2(Me-amd)", "PBE0-D3(BJ)": 2.327}]}]}